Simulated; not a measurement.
{"formula": "Y2Ir5Ga4", "space_group": "Fmmm", "property": "optical response and colour of a metal", "method": {"name": "r²SCAN", "program": "dft", "known_error": "In our tests on 21 metals, its reflectance near 633 nm missed the measured one by 4 percentage points in the median, but by 19 to 28 in copper, TiN and AuAl₂, and in an earlier test by 38 in VN."}, "notes": ["The spectrum is that of independent particles, without local fields or spin–orbit coupling. The free electrons' damping isn't calculated, but taken as 0.1 eV. The transitions between bands are smeared by 0.1 eV, and their lifetimes, which would smooth peaks and dips, are left out.", "A reflectance is a flat surface's at normal incidence, and the colour is that of its mirror reflection in daylight. They and ε are means over polarisations. The film is free-standing and has that mean ε, and the sunlight is AM1.5G. The sphere is far smaller than the wavelength, and a value for a range is a mean over photon energy.", "The lowest plasmon is taken as the first energy at which ε₁ rises through zero with an ε₂ under 2, or under 5 if that zero is sharp. The strongest peak of energy loss can lie far higher. Over 8 eV ε₁ often grazes zero, so the plasmon can be many eV wide, and another zero could have counted. Its energy hasn't been tested against measurement."], "structure": {"cell": {"a": 5.614, "b": 9.458, "c": 14.898}, "sites": [["Y", "8i", 0, 0, 0.3803], ["Ir", "4a", 0, 0, 0], ["Ir", "8e", 0.25, 0.25, 0], ["Ir", "8f", 0.25, 0.25, 0.25], ["Ga", "16m", 0, 0.1562, 0.131]], "relaxed_in": "r²SCAN", "starting_structure": "a calculated one from the Alexandria database"}, "values": {"unscreened_plasma_energy_of_free_electrons_eV": 3.49, "least_unscreened_plasma_energy_over_polarisations_eV": 1.73, "polarisation_of_plasmon_and_onset": "along c", "lowest_plasmon_eV": 17.31, "interband_onset_eV": null, "reflectance_percent": {"450 nm": 52, "550 nm": 53, "633 nm": 55, "650 nm": 55}, "permittivity_at_633_nm": {"ε1": 0.04, "ε2": 15}, "interband_ε2": {"0.5 eV": 78, "0.75 eV": 72, "1 eV": 36, "1.25 eV": 26, "1.5 eV": 19, "2 eV": 16, "3 eV": 10, "5 eV": 7.4}, "colour_CIELAB": {"L*": 78, "a*": 2, "b*": 2, "C*": 3}, "sunlight_absorbed_by_an_opaque_piece_percent": 41, "daylight_through_a_10_nm_film_percent": 29, "width_of_hyperbolic_range_eV": 0.0, "absorption_of_a_small_sphere_in_water_um2_per_um3": {"400 to 700 nm": 18, "700 to 1350 nm": 4.9}, "mean_interband_ε2_from_800_to_2500_nm": 45}, "ground_state": {"method": "r²SCAN", "program": "dft", "energy_above_hull_meV_per_atom": 75, "magnetic_order": "none"}, "notes_on_the_results": {"notes": ["The free electrons' plasma energy is 3.49 eV (2.8 along a, 1.7 along b and 5.1 along c). The plasmon is given for light polarised along c, where the crystal conducts best. That polarisation's ε₁ first rises through zero at 4.58 eV, but with an ε₂ of 6.5 that is too damped to count as a plasmon. The lowest zero that is sharp, or has little loss, is the plasmon at 17.31 eV.", "Up to 8 eV, the mean ε₂ of the transitions between bands has a local peak of 7.9 at 6.2 eV. For light polarised along c, the ε₂ of the transitions between bands is already over 1 at 0.3 eV, the lowest energy that is looked at, so no onset is given. A clear window, in which it stays under 1 just above the plasmon, is looked for only where the plasmon lies under 5 eV.", "At 633 nm, by axis, ε is 5.5 + 14i along a, 7.6 + 19i along b and −13 + 12i along c. Depending on the polarisation, it reflects 44% along a, 49% along b and 71% along c, a contrast of 28 points by the unrounded values.", "The absorption of a small sphere of it in water has no strong, clear peak between 0.5 and 5 eV, but rises to 49 μm² per μm³ by 5 eV. The sphere's plasmon needs ε₁ near −3.5 and a small ε₂.", "From 0.3 eV, the lowest energy that is looked at, to 2.76 eV, ε₁ is negative for one polarisation and positive for another, and that is the widest of several such stretches. But to count as hyperbolic it has to be larger in size than ε₂ in both, and no such range is 0.05 eV wide. Within that stretch it comes nearest at 1.72 eV, where ε is 0.02 + 14i along a, 9.0 + 17i along b and −19 + 15i along c."]}, "run_times": {"this_property": ["r²SCAN single point with independent-particle optics (11 atoms, 300 k-points, 150-point k-mesh for the optics, 175 bands, k·p interpolation between the k-points): 5.0 min on 4 vCPUs (Intel Xeon)."]}}